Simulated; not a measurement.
{"formula": "K2(H6TeO6)(SeO4)", "space_group": "C2/c", "property": "relaxed structure and formation energy", "method": {"name": "r²SCAN", "program": "dft", "known_error": "On oxides and halides in our tests, it missed measured formation enthalpies by 0.07 eV per atom and volumes by 1% on average. Its competing phases and elements may have used one too. Put on one zero, their energies agreed within 0.13 meV per atom in nine of ten, but about one magnetic run in fifty ended in another state."}, "notes": ["The values with spin–orbit coupling rest on a further run, with no atom moved. All the others leave it out.", "The hull is built from a list of measured and predicted phases of these elements, in the same method. Most of those were relaxed by a learned potential and then loosely by DFT, which in a few left the potential's cell as it was.", "The formation energy leaves out zero-point energy, which matters with so much hydrogen.", "A label such as H1 counts that element's sites, in the structure's order.", "The gap in r²SCAN is typically 20 to 30% too narrow, by our tests."], "structure": {"cell": {"a": 11.575, "b": 6.424, "c": 13.758, "beta": 106}, "sites": [["K", "8f", 0.1512, 0.196, 0.6395], ["H", "8f", 0.0952, 0.4823, 0.4326], ["H", "8f", 0.1059, 0.0152, 0.8926], ["H", "8f", 0.1616, 0.3007, 0.1399], ["Te", "4c", 0.25, 0.25, 0], ["Se", "4e", 0, 0.2876, 0.25], ["O", "8f", 0.034, 0.4342, 0.1629], ["O", "8f", 0.0982, 0.1114, 0.9473], ["O", "8f", 0.1175, 0.1405, 0.3], ["O", "8f", 0.1713, 0.4834, 0.4873], ["O", "8f", 0.2325, 0.2207, 0.1352]], "relaxed_in": "r²SCAN", "before_relaxation": {"source": "a measured one from the Crystallography Open Database", "space_group": "C2/c", "cell": {"a": 11.536, "b": 6.427, "c": 13.898, "beta": 105.95}, "sites": [["K", "8f", 0.149, 0.1996, 0.6411], ["H", "8f", 0.1, 0.486, 0.441], ["H", "8f", 0.112, 0.027, 0.905], ["H", "8f", 0.167, 0.275, 0.135], ["Te", "4c", 0.25, 0.25, 0], ["Se", "4e", 0, 0.2875, 0.25], ["O", "8f", 0.0333, 0.4322, 0.164], ["O", "8f", 0.0994, 0.1107, 0.947], ["O", "8f", 0.1169, 0.1409, 0.2989], ["O", "8f", 0.1697, 0.487, 0.4898], ["O", "8f", 0.2327, 0.2153, 0.1325]]}}, "values": {"formation_energy_eV_per_atom": -1.226, "energy_above_hull_meV_per_atom": 0, "cohesive_energy_eV_per_atom": 3.67, "band_gap_eV": 4.47, "gap_is_direct": false, "least_direct_gap_eV": 4.55, "density_g_per_cm3": 3.04, "volume_Å3_per_atom": 12.29, "magnetic_order": "none", "formation_energy_with_spin_orbit_eV_per_atom": -1.222, "band_gap_with_spin_orbit_eV": 4.47, "least_direct_gap_with_spin_orbit_eV": 4.55, "dimensions_of_bonding": 3, "is_polar": false, "nearest_neighbours_Å": {"H–O": 0.99, "Se–O": 1.64, "Te–O": 1.92, "K–O": 2.78}, "neighbours": {"K": "9 O at 2.78 to 3.25 Å [1 more O at 3.87 Å]", "H1 and H2": "1 O at 0.99 to 1.00 Å, facing 1 O at 1.65 to 1.72 Å (O–H···O 170 to 179°)", "H3": "1 O at 0.99 Å, facing 1 O at 1.81 Å (O–H···O 173°)", "Te": "6 O (4 at 1.92 and 2 at 1.94 Å) [TeO₆ octahedron]", "Se": "4 O (2 at 1.64 and 2 at 1.66 Å) [SeO₄ tetrahedron]", "O1": "1 Se at 1.66 Å and 1 K at 2.80 Å", "O2 and O4": "1 H at 0.99 to 1.00 Å, 1 Te at 1.92 Å and 2 K (1 at 2.85 to 2.86 and 1 at 3.22 to 3.25 Å)", "O3": "1 Se at 1.64 Å and 2 K at 2.78 and 3.19 Å", "O5": "1 H at 0.99 Å, 1 Te at 1.94 Å and 2 K at 2.84 and 3.07 Å"}, "lowest_mixture_of_other_formulas": [{"formula": "H6TeO6", "space_group": "P2_1/c", "share_of_atoms": 0.65, "formation_energy_eV_per_atom": -1.032, "structure_is_from": "the Materials Project"}, {"formula": "K2SeO4", "space_group": "Pnma", "share_of_atoms": 0.35, "formation_energy_eV_per_atom": -1.55, "structure_is_from": "the Materials Project"}], "energy_above_that_mixture_meV_per_atom": -13}, "measured": ["Measured at 293 K: a = 11.536 Å, b = 6.427 Å, c = 13.898 Å and β = 105.95° (Dammak et al., Acta Crystallographica E, 2005; COD 2205401). The relaxed volume is 0.7% smaller. In the measured cell, the relaxed fractional coordinates put every atom but H within 0.06 Å of its measured place, and every H within 0.20 Å. A measured place of H is often rough, above all where it was found with X-rays, which hardly see H and put it too near the atom that it is bonded to.", "Measured: volume 12.38 Å³/atom (293 K, diffraction)."], "notes_on_the_results": {"notes": ["DFT reaches this structure both by itself and after a learned potential has taken the relaxation's first steps. No distortion of lower symmetry was looked for, except any that an order of spins or orbitals brings, so the crystal may be unstable against one.", "The formation energy is relative to bcc K, H₂ molecules, trigonal Te, trigonal Se and O₂ molecules.", "No other structure of this formula was found to lie lower.", "The relaxed crystal is itself among the listed phases, one from the Materials Project, and the Materials Project or the COD lists a sample in its space group.", "No moments survive from a start with parallel spins.", "The band gap is indirect, from the zone-boundary point k = (1, 0, 0) to Γ. The least direct gap lies at Γ. Here k is in the reciprocal axes of the conventional cell."]}, "run_times": {"relaxation_and_ground_state": ["The learned potential PET-MAD, first guess at the structure, which DFT may not use (40 atoms): 16 s on 4 vCPUs (AMD EPYC).", "r²SCAN single point, 3 runs (40 atoms): from 13 s to 36 s (both of those: 24 k-points, spin-polarised) on 16 vCPUs, summing to 65 s.", "r²SCAN single point (40 atoms, 15 k-points): 23 s on 4 vCPUs (AMD EPYC).", "r²SCAN relaxation, 2 runs (40 atoms): 14 s (24 k-points, 6 steps) and 15 s (15 k-points, 7 steps) on 16 vCPUs (AMD EPYC).", "r²SCAN single point with band energies, 2 runs (40 atoms, 24 k-points): 10 s (bands at 10 k-points) and 17 s (bands at 40 k-points) on 16 vCPUs (AMD EPYC).", "r²SCAN+SOC single point with band energies (40 atoms, 15 k-points, bands at 10 k-points): 22 s on 16 vCPUs (AMD EPYC).", "Together these used 41 vCPU-minutes."]}}